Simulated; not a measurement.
{"formula": "BaCaAgF7", "space_group": "P2_1/c", "property": "magnetic ground state among collinear orders", "method": {"name": "r²SCAN", "program": "dft", "known_error": "On insulators without a U in our tests, it told rightly whether a magnet has a net moment or is an antiferromagnet in 124 of 135, missed measured ordered moments by 0.4 μB on average, and gave an order to 9 of 22 that really have none. Its competing phases and elements may have used any of our builds. Put on one zero, their energies agreed within 0.13 meV per atom in nine of ten, but about one magnetic run in fifty ended in another state."}, "notes": ["The moments are spins alone, and a site's is that within a sphere whose radius is about 0.4 of its atom's shortest bond.", "A label such as F1 counts that element's sites, in the structure's order."], "caution": "Some of these results are doubtful; see the notes after them.", "structure": {"cell": {"a": 5.693, "b": 10.957, "c": 9.591, "beta": 91.37}, "sites": [["Ag", "4e", 0.1944, 0.1558, 0.2957], ["Ba", "4e", 0.2743, 0.6525, 0.5224], ["Ca", "4e", 0.2943, 0.072, 0.6409], ["F", "4e", 0.0017, 0.1941, 0.7239], ["F", "4e", 0.0835, 0.0536, 0.1269], ["F", "4e", 0.1113, 0.6088, 0.1021], ["F", "4e", 0.2844, 0.2387, 0.4829], ["F", "4e", 0.3442, 0.4925, 0.8994], ["F", "4e", 0.4125, 0.0169, 0.8519], ["F", "4e", 0.4958, 0.2455, 0.2245]], "relaxed_in": "r²SCAN", "starting_structure": "a calculated one from the Materials Project"}, "values": {"magnetic_order": "antiferromagnetic", "kind_of_order_is_decided_in_this_method": true, "net_moment_μB_per_formula_unit": 0.0, "site_moments_μB": {"Ag": [0.94, -0.94], "F1": [0.17, -0.17], "F2": [0.16, -0.16], "F3": [0.17, -0.17], "F4": [0.17, -0.17], "F5": [0.14, -0.14], "F7": [0.17, -0.17]}, "list_of_orders": [{"order": "the ground state's order (spins opposed in none of the Ag–Ag pairs at 5.22 Å and 1/3 at 5.69 Å)", "energy_meV_per_magnetic_atom": -6.0}, {"order": "spins opposed in none of the Ag–Ag pairs at 5.22 Å and all at 5.69 Å", "energy_meV_per_magnetic_atom": -5.7}, {"order": "spins opposed in all of the Ag–Ag pairs at 5.22 Å and all at 5.69 Å", "energy_meV_per_magnetic_atom": -4.3}, {"order": "spins opposed in all of the Ag–Ag pairs at 5.22 Å and 1/3 at 5.69 Å", "energy_meV_per_magnetic_atom": -4.1}, {"order": "parallel spins", "energy_meV_per_magnetic_atom": 0}]}, "ground_state": {"method": "r²SCAN", "program": "dft", "energy_above_hull_meV_per_atom": 48}, "notes_on_the_results": {"notes": ["By their coarse meshes of k-points, the list's energies can be several meV off.", "The crystal's relaxation moved far from the starting structure.", "Spins are parallel out to 5.22 Å, and opposed in 1/3 of the Ag–Ag pairs at 5.69 Å and in all at 5.97 Å. The spins form alternating (100) layers, 2.2 to 3.5 Å apart.", "This is the lowest state found from 14 collinear starts. The list's distances and energies, per Ag, are from rougher runs with fewer k-points, on the structure relaxed from parallel spins. With the full k-points, and relaxed only where that promised a gain, this state lies 6.0 meV per Ag below parallel spins. Relaxing this order promised next to no gain, so its structure is the one to which the parallel start relaxed. The list leaves out further states, from −2.9 up.", "Without a U, the gap in r²SCAN of a compound with moments on an open d shell can be several times too narrow."]}}